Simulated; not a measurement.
{"formula": "MnCrTi(PO4)3", "space_group": "R3c", "property": "electric field gradients and quadrupole couplings", "method": {"name": "r²SCAN+U (U = 1.7 eV on Mn, 1 eV on Cr and 1.4 eV on Ti)", "program": "dft", "known_error": "In our tests on 74 crystals, none a known magnet or with a U, 83 quadrupole couplings lay typically 10% from the measured ones, but small ones can be far off, and in four salts with nearly degenerate d orbitals Fe's Mössbauer splittings were mostly 1.6 to 3 times too large."}, "notes": ["The gradients are for atoms at rest. Vzz is the tensor's principal value of largest size. A coupling is the size of eQVzz/h, for the isotope's tabulated quadrupole moment Q (Stone, IAEA, INDC(NDS)-0833, 2021). A site's number counts its element's sites in the structure's order.", "The gradients are those of the magnetic state, whose order, uneven filling of the orbitals or slight distortion can give a site a gradient or an asymmetry that the structure's symmetry forbids. Where it makes a site's atoms differ, the largest is given. An NQR line leaves out the hyperfine field of that order, which would split it.", "The remaining notes are on the crystal's structure and ground state.", "In our tests on oxides, the gap in r²SCAN with a U missed measured ones by 0.5 eV on average, and was about as often too wide as too narrow.", "r²SCAN+U can choose the wrong magnetic order, or give one to a crystal that really has none."], "caution": "Some of these results are doubtful; see the notes after them.", "structure": {"cell": {"a": 8.532, "c": 20.923}, "sites": [["Mn", "6a", 0, 0, 0.0009], ["Cr", "6a", 0, 0, 0.1414], ["Ti", "6a", 0, 0, 0.3543], ["P", "18b", 0.0002, 0.2917, 0.248], ["O", "18b", 0.0002, 0.1943, 0.1883], ["O", "18b", 0.0238, 0.1857, 0.9207], ["O", "18b", 0.1444, 0.4774, 0.9755], ["O", "18b", 0.1666, 0.4828, 0.2449]], "relaxed_in": "r²SCAN+U (U = 1.7 eV on Mn, 1 eV on Cr and 1.4 eV on Ti)", "starting_structure": "a calculated one from the Materials Project"}, "values": {"sites": {"Mn": {"Vzz_1e21_V_per_m2": -3.85, "asymmetry": 0.0, "Vzz_axis": "along c", "isotope": "55Mn", "quadrupole_coupling_size_MHz": 30.7, "highest_NQR_line_MHz": 9.22}, "Cr": {"Vzz_1e21_V_per_m2": 0.66, "asymmetry": 0.0, "isotope": "53Cr", "quadrupole_coupling_size_MHz": 2.39, "highest_NQR_line_MHz": 1.19}, "Ti": {"Vzz_1e21_V_per_m2": 0.27, "asymmetry": 0.0, "isotope": "49Ti", "quadrupole_coupling_size_MHz": 1.59, "highest_NQR_line_MHz": 0.341}, "P": {"Vzz_1e21_V_per_m2": -1.74, "asymmetry": 0.97}, "O1": {"Vzz_1e21_V_per_m2": 10.5, "asymmetry": 0.19, "isotope": "17O", "quadrupole_coupling_size_MHz": 6.52, "highest_NQR_line_MHz": 1.94}, "O2": {"Vzz_1e21_V_per_m2": 9.43, "asymmetry": 0.63, "isotope": "17O", "quadrupole_coupling_size_MHz": 5.84, "highest_NQR_line_MHz": 1.64}, "O3": {"Vzz_1e21_V_per_m2": 9.71, "asymmetry": 0.08, "isotope": "17O", "quadrupole_coupling_size_MHz": 6.01, "highest_NQR_line_MHz": 1.8}, "O4": {"Vzz_1e21_V_per_m2": 9.74, "asymmetry": 0.7, "isotope": "17O", "quadrupole_coupling_size_MHz": 6.03, "highest_NQR_line_MHz": 1.68}}}, "ground_state": {"method": "r²SCAN+U", "program": "dft", "energy_above_hull_meV_per_atom": 0, "magnetic_order": "ferrimagnetic", "kind_of_order_is_decided_in_this_method": false}, "notes_on_the_results": {"notes": ["By Löwdin's projections, Mn's d orbitals hold 5.17 electrons, and dxy + dx²−y² − (dxz + dyz)/2 − dz² is −0.02, with z along the axis of Vzz. These counts move charge from anions to cations, so they compare only between sites with like neighbours, and to about 0.03 electron. A positive imbalance makes Vzz more positive, but uneven p orbitals, which aren't counted, often outweigh it.", "Where the asymmetry is near 1, Vzz's sign and axis say little.", "The remaining notes are on the crystal's structure and ground state.", "The magnetic order is undecided, since the lowest states are too close to rank with confidence.", "The gap depends on the order: in r²SCAN+U and on the same k-points, another state, with opposed spins and no net moment, has a gap that is 0.07 eV wider."]}, "run_times": {"this_property": ["r²SCAN+U single point with electric field gradients (36 atoms, 128 k-points, spin-polarised): 61 s on 16 vCPUs (AMD EPYC).", "r²SCAN+U single point (36 atoms, 128 k-points, spin-polarised): 70 s on 16 vCPUs (AMD EPYC).", "Together these used 35 vCPU-minutes."]}}